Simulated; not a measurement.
{"subject": "a clean grain boundary", "material": "Ir (fcc)", "boundary": "Σ21 (4-21)[11-2] symmetric tilt boundary", "method": "Plane-wave PAW DFT in our DFT code, at 0 K, without vibrations or spin–orbit coupling. The cell is a periodic bicrystal of 58 atoms, with two equivalent boundaries about 13 Å apart. r²SCAN relaxed its atoms (to 0.01 eV/Å, from a shaken start in place of the program's test for saddles) and its third vector, with the other two held at r²SCAN's bulk lattice. The boundary's energy is the bicrystal's excess over the perfect crystal, on the same k-points in the plane. The work of separation is the energy to part one boundary into two faces in the same repeat, so it has no plastic work and no larger reconstruction. The faces are as the cut leaves them, and may keep part of the boundary. r²SCAN relaxed the faces on a coarser mesh, and their energy is on the bicrystal's. The values in PBEsol and RPBE are single points on r²SCAN's structures, scaled evenly to each method's own bulk volume. The bicrystal's mesh has 96 k-points, a Gaussian smearing of 0.15 eV is extrapolated to none, and the smooth cutoff's middle is 570 eV in r²SCAN, 450 eV in PBEsol and 450 eV in RPBE. The search for lower electronic states was on for these energies.", "search": "Potentials only proposed the structures. 1,112 trials, many with annealing, varied the grains' slide and the boundary's number of atoms, in repeats of up to 2 coincidence cells. Most ran on the learned potential NEP89, and the learned potential PET-MAD ranked the best. The first two searches, which were independent, ended on the same energy. r²SCAN relaxed 4 candidates, and this is the lowest that ended soundly, or the simplest within 0.003 J/m² plus 0.7% of it. The cut is the weakest that the potential found among 46 flat and wavy ones.", "lab_check": "This sort missed its lab check, of clean boundaries in metals. The median of three of our higher-energy boundaries stood for a polycrystal. The energies were measured hot, and ours are at 0 K. Works of separation are unchecked.", "our_tests": "These are of samples from all our crystals. Of 62 boundaries searched again, about three times as long and from other seeds, 4 fell by 3 to 5% in energy and no other by over 1%. In 30, grains 1.7 times as thick changed the energy by 1.3% on average (at most 6.5%), and the excess volume by 0.03 Å (10% of its mean). Relaxing 13 again, with no symmetry and the program's own tolerances and test for saddles, left 12 within 0.5%, while one grain of the other transformed. On six, VASP's r²SCAN was within 3% of our DFT code's in the work of separation, and in the energy within 4%, or 0.003 J/m² for a twin of 0.02.", "geometry": {"relation": "The upper grain is the lower one turned by 180° about the boundary's normal.", "disorientation_deg": 44.4, "lower_grain's_directions": {"x": "[11-2]", "y": "[132]"}, "r²SCAN_lattice_constants_A": [3.845, 3.845, 3.845], "in_series": ["symmetric tilt about [11-2], at 44.4° (the tilt angle, which is 0° on (1-10))"]}, "boundary_energy_J_m2": {"r²SCAN": 1.758, "PBEsol": 1.926, "RPBE": 1.606}, "work_of_separation_J_m2": {"r²SCAN": 4.66, "PBEsol": 4.92, "RPBE": 3.78}, "agreement": "The methods agree on the sign of the boundary's energy, and span 18% of r²SCAN's value. The methods agree on the sign of the work of separation, and span 24% of r²SCAN's value.", "r²SCAN_form": {"about": "A bond joins atoms within 3.28 Å. An atom is disturbed if its nearest shells, of twelve or more atoms, lie, as a root mean square, over a tenth of the shortest bond from their places in either grain. A hole's radius is the distance from its middle to the nearest nucleus. Counts are for one boundary.", "excess_volume_A3_per_A2": 0.35, "repeat_in_coincidence_cells": 1, "repeat's_area_A2": 33.9, "the_boundary's_plane_is": "a glide plane", "disturbed_atoms_per_nm2": 35.4, "net_bonds_missing_per_nm2": 29.5, "bonds_cut_in_separation_per_nm2": 29.5, "shortest_distances_A": {"bicrystal": {"Ir–Ir": 2.51}, "bulk": {"Ir–Ir": 2.72}}, "roomiest_hole's_radius_A": {"bicrystal": 2.27, "bulk": 1.92}}, "r²SCAN_sites": {"about": "The 6 most disturbed of the boundary's unlike sites, and then the bulk's.", "columns": ["element", "height_over_the_boundary_A", "in_each_repeat", "bonds", "shortest_bond_A", "mean_bond_A", "voronoi_volume_A3", "bader_charge_e"], "rows": [["Ir", 0.82, 2, 10, 2.51, 2.72, 15.9, 0.0], ["Ir", 0.55, 2, 9, 2.51, 2.61, 14.7, -0.03], ["Ir", 1.26, 2, 10, 2.55, 2.69, 15.4, -0.03], ["Ir", 2.05, 2, 11, 2.63, 2.72, 15.1, -0.03], ["Ir", 2.49, 2, 11, 2.63, 2.71, 15.0, 0.04], ["Ir", 1.62, 2, 11, 2.6, 2.74, 15.6, 0.01], ["Ir", "bulk", null, 12, 2.72, 2.72, 14.2, 0.0]]}, "r²SCAN_other_forms": [{"repeat_in_coincidence_cells": 1, "boundary_energy_J_m2": 1.832, "excess_volume_A3_per_A2": 0.35}, {"repeat_in_coincidence_cells": 2, "boundary_energy_J_m2": 1.89, "excess_volume_A3_per_A2": 0.33}], "r²SCAN_structure": {"about": "The relaxed bicrystal, in Cartesian Å. One boundary lies at z = 12.52, and the other at about 0.", "cell": [[4.709, 0.0, 0.0], [0.0, 7.193, 0.0], [0.0, 0.0, 25.039]], "atoms": ["Ir 4.43 5.39 0.55", "Ir 0.26 2.87 0.82", "Ir 1.18 0.24 1.26", "Ir 2.04 4.90 1.62", "Ir 2.71 2.31 2.05", "Ir 3.55 6.94 2.49", "Ir 4.36 4.35 2.94", "Ir 0.35 1.80 3.31", "Ir 1.18 6.43 3.75", "Ir 1.98 3.84 4.16", "Ir 2.72 1.29 4.57", "Ir 3.52 5.90 5.02", "Ir 4.32 3.32 5.44", "Ir 0.39 0.76 5.82", "Ir 1.18 5.39 6.26", "Ir 1.96 2.84 6.70", "Ir 2.74 0.27 7.08", "Ir 3.54 4.89 7.50", "Ir 4.34 2.31 7.95", "Ir 0.38 6.95 8.36", "Ir 1.18 4.36 8.77", "Ir 2.00 1.80 9.21", "Ir 2.70 6.44 9.58", "Ir 3.52 3.85 10.03", "Ir 4.35 1.29 10.47", "Ir 0.31 5.89 10.90", "Ir 1.18 3.35 11.26", "Ir 2.09 0.73 11.70", "Ir 2.64 5.40 11.97", "Ir 0.28 1.80 13.07", "Ir 4.44 4.32 13.34", "Ir 3.53 6.95 13.78", "Ir 2.67 2.29 14.14", "Ir 1.99 4.88 14.57", "Ir 1.16 0.26 15.01", "Ir 0.35 2.84 15.46", "Ir 4.36 5.39 15.83", "Ir 3.53 0.77 16.27", "Ir 2.73 3.35 16.68", "Ir 1.99 5.91 17.09", "Ir 1.18 1.29 17.54", "Ir 0.39 3.87 17.96", "Ir 4.32 6.43 18.34", "Ir 3.53 1.80 18.78", "Ir 2.74 4.36 19.22", "Ir 1.97 6.92 19.60", "Ir 1.17 2.30 20.02", "Ir 0.37 4.88 20.47", "Ir 4.33 0.25 20.88", "Ir 3.53 2.83 21.29", "Ir 2.71 5.40 21.73", "Ir 2.01 0.75 22.10", "Ir 1.19 3.34 22.55", "Ir 0.36 5.91 22.99", "Ir 4.39 1.30 23.42", "Ir 3.53 3.84 23.78", "Ir 2.62 6.47 24.22", "Ir 2.07 1.80 24.49"]}, "run_times": ["search for the boundary's low forms, on the learned potential NEP89 (in LAMMPS) and the learned potential PET-MAD, 2 runs: 300 to 360 s each on 16 vCPUs (AMD EPYC, Intel Xeon).", "r²SCAN relaxation of the bulk, in our DFT code (1 atoms): 14 s on 16 vCPUs (AMD EPYC).", "r²SCAN relaxation of one form of the boundary, with single points of it and of the perfect crystal, in our DFT code, 4 runs (58 to 114 atoms): 208 to 557 s each on 16 vCPUs (AMD EPYC).", "r²SCAN single points of the bicrystal and the perfect crystal, in our DFT code, 2 runs (58 atoms): 1,007 to 1,010 s each on 16 vCPUs (AMD EPYC).", "search for the weakest cut, on the learned potential PET-MAD (58 atoms): 59 s on 16 vCPUs (AMD EPYC).", "r²SCAN relaxation and single point of the cleaved cell, in our DFT code (58 atoms): 1,538 s on 16 vCPUs (AMD EPYC).", "PBEsol relaxation of the bulk, in our DFT code (1 atoms): 16 s on 16 vCPUs (AMD EPYC).", "PBEsol single points of the bicrystal and the perfect crystal, in our DFT code (58 atoms): 319 s on 16 vCPUs (AMD EPYC).", "PBEsol single point of the cleaved cell, in our DFT code (58 atoms): 464 s on 16 vCPUs (AMD EPYC).", "RPBE relaxation of the bulk, in our DFT code (1 atoms): 12 s on 16 vCPUs (AMD EPYC).", "RPBE single points of the bicrystal and the perfect crystal, in our DFT code (58 atoms): 317 s on 16 vCPUs (AMD EPYC).", "RPBE single point of the cleaved cell, in our DFT code (58 atoms): 425 s on 16 vCPUs (AMD EPYC).", "r²SCAN single points of the bicrystal and the perfect crystal, in our DFT code (114 atoms): 838 s on 32 vCPUs (AMD EPYC)."]}